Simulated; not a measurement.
{"formula": "W2CrIr9", "space_group": "P4/mmm", "property": "orbital make-up of the electronic states", "method": {"name": "r²SCAN, with Löwdin's projections of the states", "program": "our DFT code", "known_error": "In our tests on 61 crystals, our DFT code and VASP agreed within 0.05 eV on a centre and 1 point on a share nine times in ten, but another choice of orbitals often changes a share by 10 to 60% of itself, and typically moves a centre by 0.1 eV, or by 0.3 for an early metal's d and 0.7 for a metal's p."}, "notes": ["Our DFT code projects the states on free atoms' orbitals, made orthogonal by Löwdin's method, and our own script averages over energy, so counts and shares are approximate.", "A shell's centre is the mean energy of the middle 80% of its filled states, over all its element's atoms, and its marks are the means around their 10% and 90% points. Its count includes its share of the bonds, so a formally empty shell has one too.", "Energies are from the Fermi level, and states are counted down to −12 eV, or −17 for W 5d and Cr 3d. A shell may have gaps between its marks, so its centre is a mean and needn't be a level. Weight in a distant band can pull a mark far out, and the centre too.", "Densities of states are of both spins, and are converged to about 5%, except beside narrow peaks and in dips. Those at the Fermi level are averaged over about 0.1 eV, so beside a steep edge they take in its tail.", "The rest of the states lies in shells that aren't named, such as most elements' outer s, or in no orbital, as between the atoms. Most metals' empty p shells aren't projected on, so their neighbours' counts and shares take in part of that weight.", "These states are calculated without spin–orbit coupling, which would split Ir 5d and W 5d.", "The remaining notes are on the crystal's structure and ground state.", "r²SCAN puts the magnetic metals Cr, Fe and Co too low in energy beside many of their compounds, so one that has been made can seem unstable, most of all where that element is among its competing phases.", "r²SCAN can give a metal moments that are too large, or that the real one lacks, and can choose the wrong order."], "values": {"filled_shells": {"W 5d": {"electrons_per_atom": 4.8, "centre_eV": -4.15, "lower_mark_eV": -7.1, "upper_mark_eV": -1.2}, "Cr 3d": {"electrons_per_atom": 4.9, "centre_eV": -2.25, "lower_mark_eV": -5.4, "upper_mark_eV": -0.4}, "Ir 5d": {"electrons_per_atom": 7.9, "centre_eV": -3.86, "lower_mark_eV": -6.7, "upper_mark_eV": -1.2}}, "states_at_the_fermi_level_per_eV_per_atom": 0.51, "mean_states_per_eV_per_atom_in_ranges_from_the_fermi_level": {"−1.5 to 0 eV": 0.78, "−0.3 to 0 eV": 0.56, "0 to 0.3 eV": 0.52, "0 to 1.5 eV": 0.8}, "shares_at_the_fermi_level_percent": {"Ir 5d": 64, "Cr 3d": 17, "W 5d": 11, "the rest": 7}, "states_at_the_fermi_level_per_eV_per_atom_of_its_element": {"W 5d": 0.35, "Cr 3d": 1.04, "Ir 5d": 0.43}}, "structure": {"cell": {"a": 3.86, "c": 11.545}, "sites": [["W", "2g", 0, 0, 0.3273], ["Cr", "1a", 0, 0, 0], ["Ir", "1c", 0.5, 0.5, 0], ["Ir", "2e", 0, 0.5, 0.5], ["Ir", "2h", 0.5, 0.5, 0.3341], ["Ir", "4i", 0, 0.5, 0.1687]], "relaxed_in": "r²SCAN", "starting_structure": "a calculated one from the Alexandria database"}, "ground_state": {"method": "r²SCAN", "program": "our DFT code", "energy_above_hull_meV_per_atom": 16, "magnetic_order": "ferromagnetic"}, "notes_on_the_results": {"notes": ["Within 1.5 eV of the Fermi level the density of states, per eV and atom and averaged over about 0.1 eV, is highest (1.17) at the lower end of that range. Within 1.5 eV of the Fermi level it is lowest (0.51) at +0.05 eV."]}, "run_times": {"this_property": ["Our DFT code, r²SCAN single point with density of states (12 atoms, 243 k-points, 1,734-point k-mesh for the density of states, spin-polarised): 27 s on 16 vCPUs (AMD EPYC)."]}}